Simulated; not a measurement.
{"formula": "BaPtIrO6", "space_group": "P312", "property": "relaxed structure and formation energy", "method": {"name": "r²SCAN", "program": "our DFT code", "known_error": "On oxides and halides in our tests, it missed measured formation enthalpies by 0.07 eV per atom and volumes by 1% on average. Its competing phases and elements may have used one too. Put on one zero, their energies agreed within 0.13 meV per atom in nine of ten, but about one magnetic run in fifty ended in another state."}, "notes": ["A learned potential took the relaxation's first steps, and DFT finished it. No distortion of lower symmetry was looked for, except any that an order of spins or orbitals brings, so the crystal may be unstable against one.", "The values with spin–orbit coupling rest on a further run, with no atom moved and the spins started along c. All the others leave it out. In our tests on six compounds, our DFT code and VASP differed by 0.01 eV per atom on average in the coupling's effect on the formation energy.", "The hull is built from a list of measured and predicted phases of these elements, in the same method. Most of those were relaxed by a learned potential and then loosely by DFT, which in a few left the potential's cell as it was.", "In our tests the cohesive energies of 22 transition metals missed by 0.4 eV per atom on average, and a compound carries its elements' errors in proportion.", "The formation energy is relative to bcc Ba, fcc Pt, fcc Ir and O₂ molecules.", "Our list of phases has no other structure of this formula, so none was compared.", "Its gap is called direct or indirect in the zone of the magnetic cell, which is twice as large as the crystal's primitive cell and folds its bands.", "The magnetic orders were compared without spin–orbit coupling, which is strong on Ir, and can change which is lowest.", "r²SCAN can choose the wrong magnetic order, or give one to a crystal that really has none."], "caution": "Some of these results are doubtful; see the notes after them.", "values": {"formation_energy_eV_per_atom": -1.305, "energy_above_hull_meV_per_atom": 17, "cohesive_energy_eV_per_atom": 4.85, "band_gap_eV": 0.41, "gap_is_direct": false, "least_direct_gap_eV": 0.58, "density_g_per_cm3": 7.47, "volume_Å3_per_atom": 15.33, "magnetic_order": "antiferromagnetic", "kind_of_order_is_decided_in_this_method": true, "net_moment_μB_per_formula_unit": 0.0, "formation_energy_with_spin_orbit_eV_per_atom": -1.333, "band_gap_with_spin_orbit_eV": 0.35, "dimensions_of_bonding": 3, "is_polar": false, "nearest_neighbours_Å": {"Ir–O": 1.94, "Pt–O": 2.0, "Ba–O": 2.67}, "neighbours": {"Ba": "6 O at 2.67 Å [BaO₆ octahedron, angles 79 to 102°]", "Pt": "6 O at 2.00 Å [PtO₆ octahedron, angles 78 to 94°]", "Ir": "6 O at 1.94 Å [IrO₆ octahedron, angles 81 to 94°]", "O": "1 Ir at 1.94 Å, 1 Pt at 2.00 Å (Ir–O–Pt 101°) and 1 Ba at 2.67 Å"}, "shortest_distances_of_other_pairs_Å": {"Pt–Ir": 3.04}, "lowest_mixture_of_other_formulas": [{"formula": "Ba4Ir6O19", "space_group": "I23", "share_of_atoms": 0.506, "formation_energy_eV_per_atom": -1.574, "structure_is_by_analogy": true}, {"formula": "Ba2Pt7O18", "space_group": "P-1", "share_of_atoms": 0.429, "formation_energy_eV_per_atom": -1.025, "structure_is_by_analogy": true}, {"formula": "Ba3Ir2O9", "space_group": "R-3c", "share_of_atoms": 0.044, "formation_energy_eV_per_atom": -1.912, "structure_is_from": "Alexandria"}, {"formula": "O2", "space_group": "C2/m", "share_of_atoms": 0.021, "formation_energy_eV_per_atom": -0.028, "structure_is_from": "the Materials Project"}], "energy_above_that_mixture_meV_per_atom": 17}, "structure": {"cell": {"a": 5.268, "c": 5.739}, "sites": [["Ba", "1a", 0, 0, 0], ["Pt", "1d", "1/3", "2/3", 0.5], ["Ir", "1f", "2/3", "1/3", 0.5], ["O", "6l", 0.377, 0.0083, 0.6852]], "relaxed_in": "r²SCAN", "before_relaxation": {"source": "a calculated one from the Alexandria database", "space_group": "P312", "cell": {"a": 5.36, "c": 5.742}, "sites": [["Ba", "1a", 0, 0, 0], ["Pt", "1d", "1/3", "2/3", 0.5], ["Ir", "1f", "2/3", "1/3", 0.5], ["O", "6l", 0.3807, 0.0074, 0.688]]}}, "notes_on_the_results": {"notes": ["Through its 6 O, Ba shares corners with 6 Pt and 6 Ir. Through its 6 O, Pt shares edges with 3 Ir, and corners with 6 Ba. Through its 6 O, Ir shares edges with 3 Pt, and corners with 6 Ba.", "The relaxed crystal is itself among the listed phases, one from Alexandria.", "Spin–orbit coupling changes the gap by at most a third, and on average narrows the direct gaps by under a third of the least one, so the bands are taken not to be inverted by it.", "Without a U, the gap in r²SCAN of a compound with moments on an open d shell can be several times too narrow."]}, "run_times": {"relaxation_and_ground_state": ["The learned potential PET-MAD, first guess at the structure, which DFT may not use (9 atoms): 13 s on 4 vCPUs (AMD EPYC).", "Our DFT code, r²SCAN single point, 10 runs: from 9 s (9 atoms, 5×5×5 k-mesh, light settings) to 29 s (9 atoms, 384 k-points, spin-polarised) on 4 vCPUs (AMD EPYC), summing to 2.9 min.", "Our DFT code, r²SCAN single point, 3 runs (18 atoms, spin-polarised): from 14 s (196 k-points) to 17 s (96 k-points, light settings) on 16 vCPUs (AMD EPYC), summing to 47 s.", "Our DFT code, r²SCAN relaxation (9 atoms, 7×7×7 k-mesh, spin-polarised, 5 steps): 12 s on 16 vCPUs (AMD EPYC).", "Our DFT code, r²SCAN single point with band energies, 3 runs (18 atoms, spin-polarised): from 12 s (75 k-points, bands at 9 k-points) to 33 s (196 k-points, bands at 70 k-points) on 16 vCPUs (AMD EPYC), summing to 71 s.", "Our DFT code, r²SCAN+SOC single point with band energies, 2 runs (18 atoms, 75 k-points): 71 s (bands at 9 k-points) and 3.9 min (with a search for the band edges over many further k-points) on 16 vCPUs (AMD EPYC).", "Together these used 2.2 vCPU-hours."]}}